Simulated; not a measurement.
{"formula": "BaCd2As2", "space_group": "P-3m1", "property": "point defect", "of": {"defect": "Ba on Cd's site"}, "method": {"name": "r²SCAN+rVV10 supercell at one k-point, searched from several starting structures in PBEsol, corrected for its size, and set against HSE06's band edges", "program": "VASP 6.6.1, with our DFT code for the band edges and the permittivity, and pydefect 0.10.1 for the correction"}, "notes": ["Charges from +2 to −2 were calculated, in a supercell of 50 atoms whose images lie 11.0 Å apart. There, at one mean-value k-point, away from Γ, VASP relaxed 15 defect structures with PBEsol, and then, with r²SCAN+rVV10, the best at each charge that the defect held. A relaxation stops, often at its first step in the second functional, once it is predicted to gain under 4 meV more in the first or 8 meV in the second, and that gain is counted. One that runs out of steps may have up to 50 meV left. The size correction (after Kumagai and Oba) uses a static permittivity of 19 to 23 by axis.", "An electron that might trap itself beside it wasn't sought. Only the nearest neighbours are listed, so longer bonds may be left out."], "caution": "The crystal's structure or ground state is in some doubt; see the notes after the results.", "values": {"host_band_gap_eV": 0.98, "stable_charges": [0], "transition_levels": [], "formation_energy_with_fermi_level_at_valence_band_top_eV": {"0": 1.65}, "formation_energy_with_fermi_level_in_mid_gap_eV": 1.65, "growth_for_these_energies": {"favours_the_defect": "most", "chemical_potentials_from_elements_at_0_K_eV": {"Ba": -1.86, "Cd": -0.06}, "in_equilibrium_with": ["solid Ba₂CdAs₂ from the Materials Project"]}, "opposite_growth": {"chemical_potentials_from_elements_at_0_K_eV": {"Ba": -3.26, "Cd": 0.0}, "in_equilibrium_with": ["solid Cd₃As₂ from the Materials Project"], "adds_to_formation_energy_eV": 1.45}}, "structure": {"cell": {"a": 4.521, "c": 7.688}, "sites": [["Ba", "1a", 0, 0, 0], ["Cd", "2d", "1/3", "2/3", 0.3708], ["As", "2d", "1/3", "2/3", 0.7367]], "relaxed_in": "r²SCAN+rVV10", "starting_structure": "a calculated one from the Materials Project"}, "ground_state": {"method": "r²SCAN+rVV10", "program": "our DFT code", "energy_above_hull_meV_per_atom": 0, "magnetic_order": "none"}, "notes_on_the_results": {"notes": ["Aligned by the mean electrostatic potential, HSE06's valence-band top lies 0.16 eV below r²SCAN+rVV10's, and its conduction-band bottom 0.15 eV above r²SCAN+rVV10's, whose gap is 0.68 eV with the supercell's settings. Unless it is said below, a deep level stays put while those edges move, so its depth changes by that edge's shift.", "The defect is neutral at every Fermi level, with no level in the gap.", "At a charge of 0, it has 4 As at 2.99 to 3.05 Å and 3 Cd at 3.42 Å, where Cd had 4 As at 2.74 to 2.81 Å and 3 Cd at 3.28 Å.", "The remaining notes are on the crystal's structure and ground state.", "Learned potentials relaxed some other structures of this formula and put them higher, and DFT didn't calculate them, so one may still be lower.", "At its size, the gap in r²SCAN+rVV10 is typically 20 to 40% too narrow, by our tests, and can be under half the real one."], "on_the_method": {"known_error": "This sort of defect wasn't checked systematically, but donors' levels deeper than 0.1 eV were 0.4 eV from measured ones on average, and anion vacancies' 0.6 eV; formation energies were 0.5 eV off for Schottky and Frenkel pairs, nearly all in halides, and a like calculation of neutral oxygen vacancies was 0.8 eV off."}}, "run_times": {"this_property": ["Our DFT code, r²SCAN single point, 2 runs (5 atoms): 4 s (75 k-points) and 6 s (320 k-points) on 4 vCPUs (AMD EPYC).", "Our DFT code, r²SCAN single point with band energies, 5 runs (5 atoms, 196 k-points): from 5 s (bands at 6 k-points) to 11 s (bands at 118 k-points) on 4 vCPUs (AMD EPYC), summing to 35 s.", "Our DFT code, HSE06 single point with band energies (5 atoms, 144 k-points, bands at 1 k-point): 22 s on 16 vCPUs (AMD EPYC).", "Our DFT code, r²SCAN single point with band energies (5 atoms, 196 k-points, bands at 4 k-points): 13 s on 4 vCPUs (Intel Xeon).", "Our DFT code, r²SCAN DFPT Γ-point phonons, permittivity and Born charges with their ground state (5 atoms, 320 k-points, 845-point k-mesh for the density and further k-points of its own for the field's response): 42 s on 16 vCPUs (AMD EPYC).", "pydefect, finite-size charge corrections, 12 runs: 2 to 3 s each on 4 vCPUs, summing to 31 s.", "Its runs, timed or not, include those on the perfect crystal, and any on an element, but not those behind its hull of competing phases."]}}